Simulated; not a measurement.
{"formula": "LaY2Ag2", "space_group": "Cmcm", "property": "electric field gradients and quadrupole couplings", "method": {"name": "r²SCAN", "program": "dft", "known_error": "In our tests on 74 crystals, 83 quadrupole couplings of various elements lay typically 10% from the measured ones, and within 25% four times in five, though small ones can be far off."}, "notes": ["The gradients are for atoms at rest. Vzz is the tensor's principal value of largest size. A coupling is the size of eQVzz/h, for the isotope's tabulated quadrupole moment Q (Stone, IAEA, INDC(NDS)-0833, 2021). A site's number counts its element's sites in the structure's order."], "caution": "Some of these results are doubtful; see the notes after them.", "values": {"sites": {"La": {"Vzz_1e21_V_per_m2": 6.9, "asymmetry": 0.48, "Vzz_axis": "along a", "isotope": "139La", "quadrupole_coupling_size_MHz": 34.4, "highest_NQR_line_MHz": 7.19}, "Y1": {"Vzz_1e21_V_per_m2": 7.1, "asymmetry": 0.15}, "Y2": {"Vzz_1e21_V_per_m2": -0.95, "asymmetry": 0.6}, "Ag1": {"Vzz_1e21_V_per_m2": -1.78, "asymmetry": 0.28}, "Ag2": {"Vzz_1e21_V_per_m2": -5.08, "asymmetry": 0.75}}}, "structure": {"cell": {"a": 3.673, "b": 27.379, "c": 5.397}, "sites": [["La", "4c", 0, 0.1429, 0.25], ["Y", "4c", 0, 0.7676, 0.25], ["Y", "4c", 0, 0.9531, 0.25], ["Ag", "4c", 0, 0.3584, 0.25], ["Ag", "4c", 0, 0.5416, 0.25]], "relaxed_in": "r²SCAN", "starting_structure": "a calculated one from the Alexandria database"}, "ground_state": {"method": "r²SCAN", "program": "dft", "energy_above_hull_meV_per_atom": 53, "magnetic_order": "none"}, "notes_on_the_results": {"notes": ["At Y1, Y2, Ag1 and Ag2, a coarser mesh of k-points may change the gradient by up to a quarter, or by 0.04 × 10²¹ V/m² where it is small."]}, "run_times": {"this_property": ["r²SCAN single point with electric field gradients, 2 runs (10 atoms): 17 s (800 k-points) and 35 s (1,875 k-points) on 16 vCPUs (AMD EPYC)."]}}